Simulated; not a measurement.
{"step": "CH3C(CH2)(CH3)N* → CH3C(CH2)CH3* + N*", "face": "tetragonal WSi₂(112)", "about": "Part of a network of reactions for the thermal atomic layer deposition of WSi2 on itself. The slab was cut from the crystal at rev-vdW-DF2's lattice (a = 3.226, c = 7.858 Å), and is 8.4 Å thick, with its lowest 57% of atoms held and Si outermost. In rev-vdW-DF2 it had the lowest surface energy of 19 endings of 9 low-index faces that aren't polar, each in its smallest cell, at chemical potentials midway between those of the film's equilibria with its two neighbouring solids. In rev-vdW-DF2's tests of this slab with Cl, CO and an adatom, a finer k-mesh than the energies' moved an energy of adsorption by up to 0.005 eV (0.3%), a wider cell (where the site was the same) by 0.04 eV (2.4%), and more held layers by 0.09 eV (5.5%), where the percentages are of those energies' mean size. Its outer atoms shift off their symmetric places, in patterns that lie within 0.02 eV a cell of one another. The film is taken to be this form of the crystal, though it may grow in another, or be amorphous.", "method": "Plane-wave PAW DFT in our DFT code. rev-vdW-DF2 made the structures and vibrations, from starts that learned potentials proposed, and r²SCAN+rVV10, optB88-vdW and RPBE are single points on those structures. optB88-vdW is close kin to rev-vdW-DF2, so their agreement shows little, and RPBE has no dispersion, so it binds large fragments too weakly. A star marks what is adsorbed. Each fragment is alone in its cell on a clean face, where a film that grows is crowded and rough. Energies are electronic, with no zero-point energy unless they say so. The slab is W24Si60, with its lowest 48 atoms held, in a cell of 1.24 nm² by 25 Å, with a dipole correction. Its k-mesh is 2×2 shifted for structures and 3×3 for energies, which are extrapolated from a Gaussian smearing of 0.2 eV. Each energy had a search for lower electronic states. rev-vdW-DF2's also tested for a magnet, and the other methods have spin only where it found one. Wavenumbers are with the slab held still, so by the reduced mass the stretch of a bond to one of its atoms is too low, by up to about half where that atom is much the lighter. Reactants and products are each at their lowest found, and apart, from runs that aren't among those timed here. Atoms count as bonded within 1.22 times the sum of their covalent radii plus 0.1 Å, and hollows of different stacking aren't told apart.", "search": "The learned potential PET-MAD began 18 scans and 40 guesses with the bonds half made, and refined the lowest, which it also tried at 24 other places. Another learned potential climbed from 32 copies of the lowest tops. DFT tried 3 of the lowest paths, and a lower one may exist. Moves between sites and conformers are taken to be faster than the step. One calculator jumped between all these structures, which is the likely cause of any warning on its trajectory's energy.", "known_errors": ["Against 15 barriers of small molecules on Ru, Rh, Ir and NiAl, derived from measurements (three are those of functionals that match molecular beams, one of them RPBE), the mean absolute error was 0.41 eV (46% of the mean size) in rev-vdW-DF2, 0.50 (55%) in r²SCAN+rVV10, 0.35 (39%) in optB88-vdW and 0.16 (18%) in RPBE. On average rev-vdW-DF2 put the 7 from the gas 0.56 eV (77%) too low, the 5 splittings on the surface 0.29 eV (31%) too low and the 3 recombinations 0.28 eV (22%) too high. In rev-vdW-DF2, 29 differences between them of over 0.2 eV (0.87 on average) were 58% off, and 86% had the right sign. So rev-vdW-DF2 missed our pass mark (0.2 eV and 25%, with differences under 50% off and 85% right in sign). RPBE met it. Trends between faces are barely tested. No measured case had a halogen, a precursor or a large ligand, or was on Mo or a silicide.", "A random 162 steps were searched again on PET-MAD alone, about three times as hard and from another seed. In rev-vdW-DF2 its top was over 0.1 eV lower (about 14% of a typical barrier) in 24, and that much higher in 11. Only 10 of the lower ones were converged saddles that lead to the products, and those were at most 0.5 eV lower.", "As a test of the program alone, VASP made r²SCAN+rVV10 single points on the same structures for 1099 steps of smaller fragments without spin. Its barriers differed from our DFT code's by a mean 0.004 eV (0.6% of their mean size), and by at most 0.03."], "outcome": "The top is a saddle that was converged on DFT's forces, with a negative curvature along its mode. DFT relaxations from its two sides gave the structures before and after it. Those could stop at 0.05 eV/Å, so either may be a shelf and no true minimum.", "top_above_the_reactants_eV": {"rev-vdW-DF2": 0.71, "r²SCAN+rVV10": 0.78, "optB88-vdW": 0.65, "RPBE": 0.47, "range": "0.31 eV, 48% of their mean size (0.13 eV without RPBE)"}, "reaction_energy_eV": {"rev-vdW-DF2": 0.11, "r²SCAN+rVV10": 0.12, "optB88-vdW": 0.07, "RPBE": -0.02, "range": "0.14 eV, of values near zero (0.05 eV without RPBE)", "signs": "too near zero to tell"}, "rates": {"about": "By transition-state theory, at kT/h over the highest in free energy of the top and the two sides, with no tunnelling, diffusion or count of equivalent paths. Where two fragments meet, a constant is per site, and is to be multiplied by both coverages. The adsorbate's atoms vibrate harmonically on a rigid slab, with imaginary modes and those under 50 cm⁻¹ raised to that, which understates the entropy of what is loosely bound.", "°C": [200, 300, 400], "forward": {"rev-vdW-DF2_zero_point_change_to_the_top_eV": -0.08, "rev-vdW-DF2_prefactor_over_the_top_at_300_°C_per_s": "5.8e+13", "log10_rate_constant_per_s": {"rev-vdW-DF2": [7.0, 8.3, 9.1], "r²SCAN+rVV10": [6.3, 7.7, 8.6], "optB88-vdW": [7.7, 8.8, 9.6], "RPBE": [9.5, 10.3, 10.9], "range": [3.2, 2.6, 2.3], "range_without_RPBE": [1.4, 1.1, 1.0]}}, "backward": {"rev-vdW-DF2_zero_point_change_to_the_top_eV": -0.03, "rev-vdW-DF2_prefactor_over_the_top_at_300_°C_per_s": "2.4e+13", "log10_rate_constant_per_s": {"rev-vdW-DF2": [7.3, 8.4, 9.2], "r²SCAN+rVV10": [6.7, 7.9, 8.8], "optB88-vdW": [7.6, 8.6, 9.4], "RPBE": [8.5, 9.4, 10.0], "range": [1.8, 1.5, 1.2], "range_without_RPBE": [0.9, 0.7, 0.6]}}}, "in_rev-vdW-DF2": {"apart": {"CH3C(CH2)(CH3)N*": "C to 1 Si; N to 2 Si and 1 W", "CH3C(CH2)CH3*": "C to 1 Si (×2)", "N*": "N to 2 Si and 1 W"}, "along_the_path": {"before": {"eV_against_the_top_on_the_structures_mesh": -0.67, "parting_C4–N13_Å": 1.56, "bonded": "C to 1 Si; N to 2 Si and 1 W"}, "top": {"eV_against_the_top_on_the_structures_mesh": 0.0, "parting_C4–N13_Å": 2.64, "bonded": "C to 1 Si; N to 2 Si and 1 W"}, "after": {"eV_against_the_top_on_the_structures_mesh": -0.03, "parting_C4–N13_Å": 3.43, "bonded": "C to 1 Si; N to 2 Si and 1 W"}}, "at_the_top": {"bonds_to_the_slab_Å": {"C1–Si(s)": [2.05], "N13–Si(s)": [1.76, 1.79], "N13–W(s)": [2.16]}, "own_bonds_Å": {"C1–C4": 1.43, "C4–C5": 1.49, "C4–C9": 1.49}, "bader_charge_e": -2.05, "bader_charges_e": {"C1": -0.45, "C4": 0.05, "C5": 0.03, "C9": 0.03, "N13": -1.92}, "work_function_eV": {"clean": 4.63, "with_it": 3.78}, "d_band_centre_of_the_bonded_atoms_when_clean_eV": -0.31, "largest_move_of_a_slab_atom_Å": 0.51, "wavenumbers_cm-1": "31i 50 89 141 166 202 216 234 393 399 411 484 527 670 751 791 884 914 967 995 1034 1043 1287 1296 1335 1348 1401 1405 1421 1435 1448 2883 2889 2930 2944 2969 3021 3027 3030", "structure_Å": "C1 0.00 0.00 2.07; H2 -1.07 -0.04 2.30; H3 0.52 -0.94 2.31; C4 0.65 1.18 2.54; C5 2.07 1.07 2.99; H6 2.54 2.05 3.12; H7 2.66 0.46 2.28; H8 2.10 0.53 3.96; C9 -0.15 2.38 2.90; H10 0.45 3.30 2.88; H11 -0.54 2.25 3.93; H12 -1.02 2.50 2.24; N13 1.62 2.45 0.44; Si(s) -0.15 -0.22 0.03; W(s) 1.61 1.09 -1.24; Si(s) 0.68 3.63 -0.47; Si(s) 3.36 2.61 0.08"}}, "run_times": ["a search for a fragment's poses with the learned potential PET-MAD (97 atoms): 820 s on 16 vCPUs (Intel Xeon).", "a search for a step's saddles with the learned potential PET-MAD (97 atoms): 1,918 s on 16 vCPUs (Intel Xeon).", "rev-vdW-DF2 search for a saddle and its ends in our DFT code, with the learned potential PET-MAD choosing the steps, 2 runs (97 atoms): 1,043 to 1,497 s each on 16 vCPUs (Intel Xeon).", "rev-vdW-DF2 relaxation of a slab in our DFT code (84 atoms): 26 s on 16 vCPUs (AMD EPYC).", "rev-vdW-DF2 single point on a slab in our DFT code, with a search for lower electronic states, 3 runs (84 to 97 atoms): 16 to 287 s each on 16 vCPUs (AMD EPYC).", "r²SCAN+rVV10 single point on a slab in our DFT code, with a search for lower electronic states, 2 runs (84 to 97 atoms): 82 to 301 s each on 16 vCPUs (AMD EPYC, Intel Xeon).", "optB88-vdW single point on a slab in our DFT code, with a search for lower electronic states, 2 runs (84 to 97 atoms): 29 to 61 s each on 16 vCPUs (AMD EPYC, Intel Xeon).", "RPBE single point on a slab in our DFT code, with a search for lower electronic states, 2 runs (84 to 97 atoms): 19 to 74 s each on 16 vCPUs (AMD EPYC, Intel Xeon).", "searches for saddles and their ends with a learned potential, and not DFT (97 atoms): 8 s on one shared H100.", "rev-vdW-DF2 force constants of an adsorbate by finite differences in our DFT code, 3 runs (97 atoms): 257 to 512 s each on 16 vCPUs (AMD EPYC, Intel Xeon)."]}